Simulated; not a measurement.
{"formula": "V2MnSi6", "space_group": "C222", "property": "relaxed structure and formation energy", "method": {"name": "r²SCAN", "program": "dft", "known_error": "On magnetic metals in our tests, it missed measured formation enthalpies by 0.08 eV per atom and volumes by 2% on average. Its competing phases and elements may have used any of our builds. Put on one zero, their energies agreed within 0.13 meV per atom in nine of ten, but about one magnetic run in fifty ended in another state."}, "notes": ["A learned potential took the relaxation's first steps, and DFT finished it. No distortion of lower symmetry was looked for, except any that an order of spins or orbitals brings, so the crystal may be unstable against one.", "The hull is built from a list of measured and predicted phases of these elements, in the same method. Most of those were relaxed by a learned potential and then loosely by DFT, which in a few left the potential's cell as it was.", "In our tests the cohesive energies of 22 transition metals missed by 0.4 eV per atom on average, and a compound carries its elements' errors in proportion.", "The states at the Fermi level are averaged over about 0.1 eV.", "A label such as Si1 counts that element's sites, in the structure's order.", "The formation energy is relative to bcc V, antiferromagnetic δ-Mn (lower in r²SCAN than its usual form) and diamond Si.", "Our list of phases has no other structure of this formula, so none was compared.", "The relaxed crystal is itself among the listed phases, one from the Materials Project.", "A non-collinear magnetic order, of which none was calculated, may be lower.", "r²SCAN can give a metal moments that are too large, or that the real one lacks, and can choose the wrong order."], "structure": {"cell": {"a": 4.432, "b": 7.767, "c": 6.327}, "sites": [["V", "4k", 0.25, 0.25, 0.6717], ["Mn", "2a", 0, 0, 0], ["Si", "4g", 0, 0.3362, 0], ["Si", "8l", 0.2471, 0.4175, 0.333]], "relaxed_in": "r²SCAN", "before_relaxation": {"source": "a calculated one from the Materials Project", "space_group": "C222", "cell": {"a": 4.46, "b": 7.812, "c": 6.356}, "sites": [["V", "4k", 0.25, 0.25, 0.6699], ["Mn", "2a", 0, 0, 0], ["Si", "4g", 0, 0.335, 0], ["Si", "8l", 0.2472, 0.4183, 0.3324]]}}, "values": {"formation_energy_eV_per_atom": -0.367, "energy_above_hull_meV_per_atom": 22, "cohesive_energy_eV_per_atom": 4.88, "band_gap_eV": 0.0, "states_at_fermi_level_per_eV_per_atom": 0.24, "unenhanced_sommerfeld_coefficient_mJ_per_K2_per_mol_of_atoms": 0.57, "density_g_per_cm3": 4.96, "volume_Å3_per_atom": 12.1, "magnetic_order": "ferromagnetic", "kind_of_order_is_decided_in_this_method": true, "net_moment_μB_per_formula_unit": 0.97, "dimensions_of_bonding": 3, "is_polar": false, "nearest_neighbours_Å": {"V–Si": 2.45, "Si–Si": 2.46, "Mn–Si": 2.47}, "neighbours": {"V": "10 Si at 2.45 to 2.58 Å, 2 Mn at 3.05 Å and 2 V at 3.10 Å", "Mn": "10 Si (4 at 2.47, 4 at 2.56 and 2 at 2.61 Å) and 4 V at 3.05 Å", "Si1": "2 V at 2.45 Å, 5 Si (2 at 2.46, 1 at 2.55 and 2 at 2.59 Å) and 3 Mn (2 at 2.56 and 1 at 2.61 Å)", "Si2": "5 Si at 2.46 to 2.60 Å, 1 Mn at 2.47 Å and 4 V (1 at 2.51, 1 at 2.56 and 2 at 2.58 Å)"}, "lowest_mixture_of_other_formulas": [{"formula": "VSi2", "space_group": "P6_222", "share_of_atoms": 0.667, "formation_energy_eV_per_atom": -0.464, "structure_is_from": "the Materials Project"}, {"formula": "Mn4Si7", "space_group": "C2/m", "share_of_atoms": 0.306, "formation_energy_eV_per_atom": -0.258, "structure_is_from": "our own calculations"}, {"formula": "Si", "share_of_atoms": 0.028}], "energy_above_that_mixture_meV_per_atom": 22}, "notes_on_the_results": {"notes": ["It has no gap, as the valence and conduction bands overlap, by at least 0.66 eV."]}, "run_times": {"relaxation_and_ground_state": ["r²SCAN single point, 9 runs: from 11 s (9 atoms, 90 k-points, spin-polarised) to 3.7 min (18 atoms, 440 k-points, spin-polarised) on 4 vCPUs (Intel Xeon), summing to 9.1 min.", "r²SCAN single point, 11 runs (spin-polarised): from 12 s (18 atoms, 160 k-points, light settings) to 2.1 min (36 atoms, 288 k-points) on 16 vCPUs, summing to 5.6 min.", "r²SCAN relaxation, 2 runs (spin-polarised): 46 s (9 atoms, 400 k-points, 6 steps) and 3.1 min (18 atoms, 160 k-points, 7 steps) on 4 vCPUs.", "r²SCAN relaxation, 3 runs (spin-polarised): from 26 s (9 atoms, 320 k-points, 8 steps) to 96 s (36 atoms, 84 k-points, 4 steps) on 16 vCPUs (Intel Xeon), summing to 2.6 min.", "r²SCAN single point, 3 runs (9 atoms, spin-polarised, light settings): from 1.8 min (288 k-points) to 11 min (384 k-points) on 4 vCPUs, summing to 15 min.", "r²SCAN single point with band energies, 5 runs (9 atoms, 768 k-points, spin-polarised): from 10 s (bands at 14 k-points) to 26 s (bands at 1,081 k-points) on 16 vCPUs, summing to 90 s.", "Together these used 4.4 vCPU-hours."]}}